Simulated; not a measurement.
{"formula": "RbLiNd2Se4", "space_group": "Cmcm", "property": "effective masses", "method": {"name": "r²SCAN+rVV10 without spin–orbit coupling or phonons, as the bare bands' conductivity masses, averaged over each edge's carriers at 300 K", "program": "Our DFT code and BoltzTraP2 26.3.1", "known_error": "We have no test with 4f electrons in the core, and in our tests against HSE06 with spin–orbit coupling, r²SCAN's mean masses were 8% off for the electrons of 12 semiconductors and 13% off for the holes of nine, which were mostly too light."}, "notes": ["A carrier's mass is the harmonic mean over directions.", "The distance to the next band is the least at one k-point, among the states within 0.1 eV of the edge.", "Real 4f levels, which are left out, can lie within the gap, and then take the place of a band edge.", "Coordinates of k are in the reciprocal axes of the conventional cell.", "The remaining notes are on the crystal's structure and ground state.", "Nd is calculated as trivalent, with its 4f electrons held in the core, so their moment and levels are left out. Its PAW file is pslibrary's, regenerated with an added f projector that was set by agreement with VASP.", "The gap in r²SCAN+rVV10 is typically 20 to 30% too narrow, by our tests."], "structure": {"cell": {"a": 4.3, "b": 14.354, "c": 14.831}, "sites": [["Rb", "4c", 0, 0.1079, 0.25], ["Li", "4c", 0, 0.8345, 0.25], ["Nd", "8f", 0, 0.3659, 0.0609], ["Se", "4a", 0, 0, 0], ["Se", "4c", 0, 0.4252, 0.25], ["Se", "8f", 0, 0.2636, 0.6105]], "relaxed_in": "r²SCAN+rVV10", "starting_structure": "a calculated one from the Alexandria database"}, "values": {"electron_mass_mₑ": 0.53, "electron_masses_by_direction_mₑ": {"along a": 0.27, "along b": 0.73, "along c": 1.8}, "electron_density_of_states_mass_mₑ": 0.68, "effective_density_of_conduction_states_at_300_K_per_cm3": 1.4e+19, "conduction_bottom_at": "zone-boundary point k = (0, 1, 0)", "distance_to_the_next_conduction_band_eV": 0.0, "hole_mass_mₑ": 1.2, "hole_masses_by_direction_mₑ": {"along c": 0.53, "along a": 2.3, "along b": 3.5}, "hole_density_of_states_mass_mₑ": 2.1, "effective_density_of_valence_states_at_300_K_per_cm3": 7.8e+19, "valence_top_at": "Γ", "distance_to_the_next_valence_band_eV": 0.0}, "ground_state": {"method": "r²SCAN+rVV10", "program": "our DFT code", "energy_above_hull_meV_per_atom": 0, "magnetic_order_without_4f_moments": "none"}, "run_times": {"this_property": ["Our DFT code, r²SCAN+rVV10 single point with band energies, 6 runs (16 atoms, 24 k-points): from 28 s (bands at 40 k-points) to 71 s (bands at 320 k-points) on 16 vCPUs (Intel Xeon), summing to 4.7 min.", "BoltzTraP2, band interpolation and Boltzmann transport (16 atoms, 8 bands, 650 irreducible k-points): 32 s on 4 vCPUs (AMD EPYC).", "Together these used 77 vCPU-minutes."]}}